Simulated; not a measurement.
{"formula": "InIrF6", "space_group": "C2/m", "property": "effective masses", "method": {"name": "r²SCAN+rVV10 without spin–orbit coupling or phonons, as the bare bands' conductivity masses, averaged over each edge's carriers at 300 K", "program": "The DFT code and BoltzTraP2 26.3.1"}, "notes": ["A carrier's mass is the harmonic mean over directions.", "The distance to the next band is the least at one k-point, among the states within 0.1 eV of the edge.", "Spin–orbit coupling on its heavy atoms can change the masses markedly.", "Coordinates of k are in the reciprocal axes of the conventional cell.", "The remaining notes are on the crystal's structure and ground state.", "In our tests on compounds of Rh, Ir, Pd, Pt or Au with oxygen or a halogen, the gap in r²SCAN+rVV10 was typically 30 to 50% narrower than HSE06's, which may itself be too wide.", "With spin–orbit coupling a gap in r²SCAN+rVV10 is usually too narrow, so it needn't be nearer the real one than the gap without."], "caution": "Some of these results are doubtful; see the notes after them.", "structure": {"cell": {"a": 5.175, "b": 8.023, "c": 5.163, "beta": 102.35}, "sites": [["In", "2a", 0, 0, 0], ["Ir", "2d", 0, 0.5, 0.5], ["F", "4i", 0.2193, 0, 0.7115], ["F", "8j", 0.2213, 0.3426, 0.7598]], "relaxed_in": "r²SCAN+rVV10", "starting_structure": "a calculated one from the Alexandria database"}, "values": {"electron_mass_mₑ": 0.9, "electron_masses_by_direction_mₑ": {"at 2° from [10−1]": 0.5, "along b": 1.5, "at 2° from [101]": 1.5}, "electron_mass_within_layers_mₑ": 0.75, "electron_density_of_states_mass_mₑ": 1.0, "effective_density_of_conduction_states_at_300_K_per_cm3": 2.6e+19, "conduction_bottom_at": "Γ", "distance_to_the_next_conduction_band_eV": 0.81, "hole_mass_mₑ": 11, "hole_masses_by_direction_mₑ": {"at 17° from a": 5.8, "at 17° from the normal to the ab plane": 18, "along b": 24}, "hole_mass_within_layers_mₑ": 8.8, "hole_density_of_states_mass_mₑ": 11, "effective_density_of_valence_states_at_300_K_per_cm3": 9e+20, "valence_top_at": "Γ", "distance_to_the_next_valence_band_eV": 0.04}, "ground_state": {"method": "r²SCAN+rVV10", "program": "dft", "energy_above_hull_meV_per_atom": 77, "magnetic_order": "none"}, "notes_on_the_results": {"notes": ["With spin–orbit coupling the valence top is at a point near k = (0.11, 0, 0.33), so the holes' masses may differ from these."], "on_the_method": {"known_error": "We have no test on bands as narrow as its holes', whose masses depend strongly on the functional, and whose real carriers often hop as small polarons."}}, "run_times": {"this_property": ["r²SCAN+rVV10 single point with band energies (8 atoms, 96 k-points, bands at 150 k-points): 9 s on 4 vCPUs (AMD EPYC).", "r²SCAN+rVV10 single point with band energies, 4 runs (8 atoms, 96 k-points): from 5 s (bands at 263 k-points) to 8 s (bands at 320 k-points) on 16 vCPUs (AMD EPYC), summing to 28 s.", "BoltzTraP2, band interpolation and Boltzmann transport (8 atoms, 4 bands, 677 irreducible k-points): 13 s on 4 vCPUs (AMD EPYC).", "Together these used 8.9 vCPU-minutes."]}}